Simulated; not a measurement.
{"formula": "K5AuPoO2", "space_group": "P4/mmm", "property": "Mössbauer parameters", "of": {"nucleus": "197Au"}, "method": {"name": "r²SCAN+rVV10", "program": "dft", "known_error": "Those of linear gold(I) were 11 to 38% too small, and those of square-planar gold(III) up to 1.9 mm/s off, most of all where the measured one is near zero."}, "notes": ["Spin–orbit coupling is left out, which can move the gradients at and beside Au and Po. In our tests it moved some heavy elements' by next to nothing, and Bi's in Bi₂Se₃ by over half.", "The line was fitted to shifts from −1.47 to +2.45 mm/s, so one outside that range may be further off.", "The remaining notes are on the crystal's structure and ground state.", "Nearly all the compounds of Po from which the hull is built are copies of like elements' compounds, so a missing competing phase is likelier than usual.", "Without spin–orbit coupling, the gap in r²SCAN+rVV10 of a compound of Pb, Bi or Po can be far wider than the real one, as it is in PbTe and Bi₂Te₃.", "With spin–orbit coupling a gap in r²SCAN+rVV10 is usually too narrow, so it needn't be nearer the real one than the gap without."], "structure": {"cell": {"a": 5.38, "c": 9.227}, "sites": [["K", "1a", 0, 0, 0], ["K", "4i", 0, 0.5, 0.265], ["Au", "1b", 0, 0, 0.5], ["Po", "1c", 0.5, 0.5, 0], ["O", "2g", 0, 0, 0.2833]], "relaxed_in": "r²SCAN+rVV10", "starting_structure": "a guess, made by putting other elements into another crystal's structure, with its cell estimated from like compounds, by learned potentials and a fit to DFT's volumes"}, "values": {"sites": {"Au": {"isomer_shift_mm_per_s": null, "quadrupole_splitting_mm_per_s": -6.23, "Vzz_1e21_V_per_m2": -58.7, "asymmetry": 0, "Vzz_axis": "along c (towards a neighbouring O)"}}}, "ground_state": {"method": "r²SCAN+rVV10", "program": "dft", "energy_above_hull_meV_per_atom": 0, "magnetic_order": "none"}, "notes_on_the_results": {"notes": ["The parameters are for atoms at rest. Velocities are for the γ ray of 77.3 keV. The splitting has the sign of eQVzz, for the ground level's tabulated quadrupole moment Q of +547 mb (Stone, IAEA, INDC(NDS)-0833, 2021).", "At Au the isomer shift comes out as +4.49 mm/s.", "By Löwdin's projections in the DFT code, Au's d orbitals hold 9.50 electrons, and dxy + dx²−y² − (dxz + dyz)/2 − dz² is +0.46, with z along the axis of Vzz. These counts move charge from anions to cations, so they compare only between sites with like neighbours, and to about 0.03 electron. A positive imbalance makes Vzz more positive, but uneven p orbitals, which aren't counted, often outweigh it.", "The isomer shift is against a source in Pt, from the density at the nucleus by a straight line that is fitted to the measured shifts of 12 sites. It misses those by nearly a fifth of their range, so the shift isn't given as a value."]}, "run_times": {"this_property": ["r²SCAN+rVV10 single point with electric field gradients (9 atoms, 150 k-points): 9 s on 4 vCPUs (Intel Xeon).", "r²SCAN+rVV10 single point (9 atoms, 150 k-points): 38 s on 4 vCPUs (Intel Xeon).", "Together these used 3.1 vCPU-minutes."]}}